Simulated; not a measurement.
{"formula": "Hg2Ge2AsP3", "space_group": "C2", "property": "point defect", "of": {"defect": "Al on Ge's site"}, "method": {"name": "HSE06 supercell at one k-point, with the atoms held where r²SCAN left them after a search in PBEsol, and corrected for its size", "program": "VASP 6.6.1, with our DFT code for the band gap and the permittivities, and pydefect 0.10.1 for the correction", "known_error": "Only two deep acceptors' levels were checked, which were 0.06 and 0.13 eV deeper than measured; those tests had no host whose gap r²SCAN closes."}, "notes": ["A shallow level's depth isn't the hybrid's own, since the model takes its mass and permittivity from the study in r²SCAN.", "The remaining notes are on the crystal's structure and ground state.", "The ground state's two gaps alone don't show whether spin–orbit coupling has inverted the bands."], "caution": "Some of these results are doubtful; see the notes after them.", "values": {"host_band_gap_eV": 0.49, "stable_charges": [0, -1], "transition_levels": [{"charges": "0/-1", "above_valence_band_eV": 0.0, "below_conduction_band_eV": 0.49, "kind": "shallow acceptor"}]}, "structure": {"cell": {"a": 12.421, "b": 5.773, "c": 5.803, "beta": 117.37}, "sites": [["Hg", "4c", 0.1303, 0, 0.8684], ["Ge", "4c", 0.1263, 0.4854, 0.38], ["As", "2a", 0, 0.7164, 0], ["P", "2b", 0, 0.2701, 0.5], ["P", "4c", 0.2494, 0.2365, 0.282]], "relaxed_in": "r²SCAN", "starting_structure": "a calculated one from the Open Quantum Materials Database"}, "ground_state": {"method": "r²SCAN", "program": "our DFT code", "energy_above_hull_meV_per_atom": 22, "magnetic_order": "none"}, "notes_on_the_results": {"notes": ["Charges from +1 to −1 were calculated, in a supercell of 48 atoms whose images lie 10.7 Å apart. There, at one mean-value k-point, away from Γ, VASP relaxed ten defect structures with PBEsol, and then, with r²SCAN, the best at each charge that the defect held. A relaxation stops, often at its first step in the second functional, once it is predicted to gain under 4 meV more in the first or 8 meV in the second, and that gain is counted. One that runs out of steps may have up to 50 meV left. The size correction (after Kumagai and Oba) uses a static permittivity of 19 to 21 by axis, from our DFT code's perturbation theory with r²SCAN. That functional gives this crystal a direct gap of only 0.09 eV, so the permittivity is a rough one, from a coarse k-mesh that avoids the points of high symmetry.", "VASP then ran HSE06 on two of the defect's structures and on the perfect cell, with the atoms held. Those are the states that were stable in r²SCAN or might become so, and the hybrid hasn't tested any other charge. The valence-band top is the perfect cell's highest level, moved by r²SCAN's step from its k-point to the true top, and the gap of 0.5 eV is HSE06's by our DFT code. Spin–orbit coupling is left out, and may narrow that gap by up to a few tenths of an eV.", "As the Fermi level rises through the gap, the defect's charge goes from 0 to −1. (0/−1) is shallow: no deeper state of its hole was found, and a hydrogen-like model with a calculated band mass of 0.21 free-electron masses binds it by under 0.01 eV. No positive state was found to be stable in the gap.", "Counting from the valence-band top, the study from r²SCAN's energies, in the same gap, has (0/−1) shallow, under 0.01 eV from the valence-band top by a hydrogen-like model.", "At a charge of −1, it has 3 P at 2.34 Å and 1 As at 2.42 Å, where Ge had 3 P at 2.35 Å and 1 As at 2.43 Å.", "In HSE06 some of the charge is in a band at a charge of 0, so that state is left out.", "These further numbers aren't settled. A state at a charge of 0 isn't counted, since some of the charge is in a band. If it is counted, then by HSE06's own states, at 0 and −1, (0/−1) lies 0.10 eV inside the valence band. The energy of so spread a hole depends on the cell. At its one k-point, the perfect crystal's highest filled level lies 0.36 eV below the valence-band top, and the hole gains up to 0.12 eV by exchange with itself.", "With so narrow a gap in r²SCAN the bands are far from parabolic, so the band mass is rough, and so is a shallow level's depth. Only the nearest neighbours are listed, so longer bonds may be left out.", "The remaining notes are on the crystal's structure and ground state.", "In r²SCAN, a gap as narrow as this crystal's is often half the real one, or less."]}, "run_times": {"this_property": ["Our DFT code, r²SCAN single point (8 atoms, 48 k-points): 9 s on 4 vCPUs (Intel Xeon Platinum 8488C).", "Our DFT code, HSE06 single point (8 atoms, 75 k-points): 58 s on 16 vCPUs (AMD EPYC).", "Our DFT code, HSE06 single point with band energies (8 atoms, 75 k-points, bands at 5 k-points): 1.8 min on 16 vCPUs (AMD EPYC).", "Our DFT code, r²SCAN single point with band energies (8 atoms, 5×5×5 k-mesh, bands at 4 k-points): 12 s on 4 vCPUs (AMD EPYC).", "Our DFT code, r²SCAN DFPT permittivity and Born charges with their ground state (8 atoms, 50 k-points): 1.9 min on 16 vCPUs (AMD EPYC).", "Our DFT code, r²SCAN DFPT Γ-point phonons with their ground state (8 atoms, 50 k-points): 11 min on 16 vCPUs (AMD EPYC).", "pydefect, finite-size charge corrections, 10 runs: 2 to 3 s each on 4 vCPUs (AMD EPYC), summing to 22 s.", "Its runs, timed or not, include those on the perfect crystal, and the semilocal search for the defect's structures."]}}